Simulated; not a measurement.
{"formula": "CaInBi", "space_group": "Pnma", "property": "orbital make-up of the electronic states", "method": {"name": "r²SCAN+rVV10, with Löwdin's projections of the states", "program": "our DFT code", "known_error": "In our tests on 61 crystals, our DFT code and VASP agreed within 0.05 eV on a centre and 1 point on a share nine times in ten, but another choice of orbitals often changes a share by 10 to 60% of itself, and typically moves a centre by 0.1 eV, or by 0.3 for an early metal's d and 0.7 for a metal's p."}, "notes": ["Our DFT code projects the states on free atoms' orbitals, made orthogonal by Löwdin's method, and our own script averages over energy, so counts and shares are approximate.", "A shell's centre is the mean energy of the middle 80% of its filled states, over all its element's atoms, and its marks are the means around their 10% and 90% points. Its count includes its share of the bonds, so a formally empty shell has one too.", "Energies are from the Fermi level, and states are counted down to −17 eV. A shell may have gaps between its marks, so its centre is a mean and needn't be a level. Weight in a distant band can pull a mark far out, and the centre too.", "Densities of states are of both spins, and are converged to about 5%, except beside narrow peaks and in dips. Those at the Fermi level are averaged over about 0.1 eV, so beside a steep edge they take in its tail.", "The rest of the states lies in shells that aren't named, such as most elements' outer s, or in no orbital, as between the atoms. Most metals' empty p shells aren't projected on, so their neighbours' counts and shares take in part of that weight.", "The empty d shell of Ca is projected on for the shares, and not for the counts.", "The d shell of Ca is wide enough to take in part of the neighbours' states, so its weight at the Fermi level can be too high.", "These states are calculated without spin–orbit coupling, which would split Bi 6p and In 5p."], "values": {"filled_shells": {"In 5s": {"electrons_per_atom": 1.4, "centre_eV": -5.32, "lower_mark_eV": -8.3, "upper_mark_eV": -1.2}, "In 5p": {"electrons_per_atom": 2.0, "centre_eV": null, "lower_mark_eV": null, "upper_mark_eV": -0.9}, "Bi 6s": {"electrons_per_atom": 1.8, "centre_eV": -11.1, "lower_mark_eV": -11.5, "upper_mark_eV": -7.5}, "Bi 6p": {"electrons_per_atom": 4.1, "centre_eV": -2.44, "lower_mark_eV": -4.9, "upper_mark_eV": -1.1}}, "states_at_the_fermi_level_per_eV_per_atom": 0.24, "mean_states_per_eV_per_atom_in_ranges_from_the_fermi_level": {"−1.5 to 0 eV": 0.39, "−0.3 to 0 eV": 0.21, "0 to 0.3 eV": 0.31, "0 to 1.5 eV": 0.52}, "shares_at_the_fermi_level_percent": {"In 5p": 33, "Bi 6p": 22, "Ca 3d": 20, "In 5s": 14, "Bi 6s": 4, "the rest": 7}, "states_at_the_fermi_level_per_eV_per_atom_of_its_element": {"Ca 3d": 0.14, "In 5s": 0.1, "In 5p": 0.24, "Bi 6s": 0.031, "Bi 6p": 0.16}}, "structure": {"cell": {"a": 8.963, "b": 4.462, "c": 9.239}, "sites": [["Ca", "4c", 0.0803, 0.25, 0.1836], ["In", "4c", 0.1039, 0.25, 0.5373], ["Bi", "4c", 0.196, 0.25, 0.8449]], "relaxed_in": "r²SCAN+rVV10", "starting_structure": "a calculated one from the Alexandria database"}, "ground_state": {"method": "r²SCAN+rVV10", "program": "our DFT code", "energy_above_hull_meV_per_atom": 66, "magnetic_order": "none"}, "notes_on_the_results": {"notes": ["Part of In 5p lies far down, among the s bands, which pull its lower mark down to −9.5 eV, and can pull its centre too, which comes out at −3.44 eV, so neither is given as a value.", "Within 1.5 eV of the Fermi level the density of states, per eV and atom and averaged over about 0.1 eV, is highest (0.91) at −1.45 eV. It stays above half of that from −1.88 to −1.02 eV, which reaches beyond those 1.5 eV. Within 1.5 eV of the Fermi level it is lowest (0.20) at −0.70 eV.", "The remaining notes are on the crystal's structure and ground state.", "The crystal lies 66 meV per atom above another structure of this formula, one built by analogy with a form of CaInSb, in space group Cmcm."]}, "run_times": {"this_property": ["Our DFT code, r²SCAN+rVV10 single point with density of states, 2 runs (12 atoms, 128 k-points, 840-point k-mesh for the density of states): 75 to 87 s each on 16 vCPUs (Intel Xeon).", "Of these, the runs added for the analysis of the shells (methods run: r²SCAN+rVV10) used 23 vCPU-minutes.", "Of these, the runs added for the analysis of the Fermi level (methods run: r²SCAN+rVV10) used 20 vCPU-minutes.", "A calculation may also rest on runs that weren't added for it."]}}